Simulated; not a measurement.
{"formula": "Y3Mn2C6", "space_group": "P6_3/m", "property": "electric field gradients and quadrupole couplings", "method": {"name": "r²SCAN", "program": "dft", "known_error": "In our tests on 74 crystals, none a known magnet or with a U, 83 quadrupole couplings lay typically 10% from the measured ones, but small ones can be far off, and in four salts with nearly degenerate d orbitals Fe's Mössbauer splittings were mostly 1.6 to 3 times too large."}, "notes": ["The gradients are for atoms at rest. Vzz is the tensor's principal value of largest size. A coupling is the size of eQVzz/h, for the isotope's tabulated quadrupole moment Q (Stone, IAEA, INDC(NDS)-0833, 2021). A site's number counts its element's sites in the structure's order.", "The gradients are those of the magnetic state, whose order, uneven filling of the orbitals or slight distortion can give a site a gradient or an asymmetry that the structure's symmetry forbids. Where it makes a site's atoms differ, the largest is given. An NQR line leaves out the hyperfine field of that order, which would split it.", "The remaining notes are on the crystal's structure and ground state.", "r²SCAN can give a metal moments that are too large, or that the real one lacks, and can choose the wrong order."], "caution": "Some of these results are doubtful; see the notes after them.", "structure": {"cell": {"a": 8.104, "c": 4.984}, "sites": [["Y", "6h", 0.3794, 0.0637, 0.25], ["Mn", "2b", 0, 0, 0], ["Mn", "2c", "1/3", "2/3", 0.25], ["C", "6h", 0.0341, 0.8056, 0.25], ["C", "6h", 0.1359, 0.7139, 0.25]], "relaxed_in": "r²SCAN", "starting_structure": "a guess, made by putting other elements into another crystal's structure, and relaxing or resizing it with learned potentials"}, "values": {"sites": {"Y": {"Vzz_1e21_V_per_m2": 0.76, "asymmetry": 0.0}, "Mn1": {"Vzz_1e21_V_per_m2": -3.39, "asymmetry": 0.0, "Vzz_axis": "along c", "isotope": "55Mn", "quadrupole_coupling_size_MHz": 27.0, "highest_NQR_line_MHz": 8.1}, "Mn2": {"Vzz_1e21_V_per_m2": 5.88, "asymmetry": 0.0, "Vzz_axis": "along c", "isotope": "55Mn", "quadrupole_coupling_size_MHz": 47.0, "highest_NQR_line_MHz": 14.1}, "C1": {"Vzz_1e21_V_per_m2": -2.13, "asymmetry": 0.15}, "C2": {"Vzz_1e21_V_per_m2": -3.17, "asymmetry": 0.35}}}, "ground_state": {"method": "r²SCAN", "program": "dft", "energy_above_hull_meV_per_atom": 15, "magnetic_order": "ferromagnetic"}, "notes_on_the_results": {"notes": ["By Löwdin's projections, Mn1's d orbitals hold 5.67 electrons, and dxy + dx²−y² − (dxz + dyz)/2 − dz² is −0.14, with z along the axis of Vzz; Mn2's d orbitals hold 5.84 electrons, and dxy + dx²−y² − (dxz + dyz)/2 − dz² is −0.35, with z along the axis of Vzz. These counts move charge from anions to cations, so they compare only between sites with like neighbours, and to about 0.03 electron. A positive imbalance makes Vzz more positive, but uneven p orbitals, which aren't counted, often outweigh it.", "At Y, C1 and C2, a coarser mesh of k-points may change the gradient by up to a quarter, or by 0.04 × 10²¹ V/m² where it is small."]}, "run_times": {"this_property": ["r²SCAN single point with electric field gradients, 2 runs (22 atoms, spin-polarised): 37 s (360 k-points) and 48 s (832 k-points) on 16 vCPUs (AMD EPYC).", "r²SCAN single point (22 atoms, 360 k-points, spin-polarised): 48 s on 16 vCPUs (AMD EPYC).", "Together these used 35 vCPU-minutes."]}}